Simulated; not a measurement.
{"material": "amorphous SiO₂/largely crystalline HfO₂ with an oxide layer of 75% Sn and 25% Tc", "family": "dipole layers between amorphous silica and largely crystalline hafnia", "design": {"dopant": "Tc", "codopant": "Sn", "share": 75}, "added_cations_1e14_per_cm2": {"Sn": 5.44, "Tc": 1.81}, "method": "Learned potentials made this structure. NEP89 quenched the two films, and PET-MAD relaxed them, and then, with every mass set to 25 u, melted the middle of the stack at 5000 K, held it at 3200 K for 4.5 ps, cooled it to 1400 K in 9 ps and then to 100 K, and relaxed it. r²SCAN at 500 eV (PAW, Γ point, dipole correction) then relaxed it for up to 12 steps, towards 0.12 eV/Å. Atoms tagged 0 stayed where the potentials put them, and those tagged 2 moved as one body. The undoped stacks' and crystalline oxides' values were calculated beforehand in the DFT code, with the same PAW files. A threshold shift is the vacuum step of a blank, which is the same stack with a layer of HfO₂, less this stack's. In trials with Tc alone, no chain of bonds joined the silica to the hafnia in 8 of 11 cells. The shift of such a cell is that of two separate faces with the oxide between them, and not of a bonded gate stack.", "check_against_measurements": "This method missed its check: for six elements, differences between mean shifts were 0.32 V off, where 0.25 was allowed and predicting no change gives 0.44. That supports a large change's direction, and not its size. The other quantities are unchecked. No measured shift was compared for Sn. No measured shift was compared for Tc.", "limits": "There is no silicon channel, gate metal or fixed charge, and the layer was put at the interface by hand. The potentials have no explicit long-range electrostatics. PET-MAD's energies favour large dipoles more than r²SCAN's do, so it probably exaggerates differences between layers. The slab's free faces can set its gap. The melt's height is fixed by an assumed volume for each oxide, which the added thickness mostly repeats.", "note": "This is one small glass. Its step scatters from glass to glass by 0.6 to 1.2 V, depending on the layer, so only the mean of many is a prediction. A state's shares are as the DFT code divides it among the atoms, and another division would give other shares.", "zero_of_the_shifts": "The blank only adds HfO₂ to HfO₂, which should shift nothing, yet its vacuum step lies 0.26 ± 0.05 V from that of the stack with no layer, for an unknown cause. So the zero of these shifts is unsure by about that much, and those from the blank were mostly more negative than the measured ones.", "threshold_shift_of_all_cells_V": {"mean": 0.016, "standard_error": 0.079, "cells": 110, "mean_from_the_stack_with_no_layer": 0.303}, "r2SCAN": {"vacuum_step_hafnia_less_silica_eV": -2.435, "slab_gap_eV": 0.94, "highest_filled_state_shares": {"Si": 0.03, "O": 0.95, "Hf": 0.0, "Sn": 0.01, "Tc": 0.0}, "lowest_empty_state_shares": {"Si": 0.0, "O": 0.49, "Hf": 0.02, "Sn": 0.03, "Tc": 0.46}, "threshold_shift_V": 1.039, "largest_force_left_eV_per_angstrom": 0.098, "dopants": {"Sn": {"effective_coordination_number": 5.02, "oxygen_bond_angstrom": 2.027, "share_of_its_oxygens_on_Si": 0.22, "share_of_its_oxygens_on_Hf": 0.59}, "Tc": {"effective_coordination_number": 4.11, "oxygen_bond_angstrom": 1.74, "share_of_its_oxygens_on_Si": 0.0, "share_of_its_oxygens_on_Hf": 0.44}}, "Si_O_Si_bridges": 45, "oxygens_on_one_Si": 6, "O_O_bonds": 0}, "structure_from_the_learned_potentials": {"cell_angstrom": [10.5, 10.5, 30.0], "elements": "Si O O Si O O O O O O O O O O Si O O O O Si O Si O Si O O O Si O O Si O Si Si O O O O O Si O O Si Si Si Si Si O O O O O O Si Si O O O Si Si Si Si O O O O O O Si Si O O O O Hf O O Hf Hf O O Hf O O O O O Hf Hf O O Hf Hf O O Hf O O O O O Hf O O O Hf Hf Hf O O Hf O O O Hf O O O O O O O O Hf O Hf Hf Hf Hf O O O O O O O O Hf Hf Hf Hf O O O O O O O O O O Sn O O Sn Tc O Sn O Sn Sn O O O O O Tc O O Sn O", "tags": "100111110011010010000000101011011001100100010100000110010011110011111001221221222221111112221121211121212221121212221122112211212111221212221111111111111111111111111111111", "positions_angstrom": [[5.547, 5.119, 9.864], [6.033, 1.217, 6.26], [3.886, 8.082, 8.576], [4.245, 3.868, 12.24], [1.13, 3.581, 11.42], [0.531, 6.253, 11.825], [10.094, 0.368, 9.84], [6.916, 4.298, 9.986], [4.447, 2.524, 7.986], [1.002, 2.716, 5.223], [3.385, 2.467, 12.285], [7.762, 2.054, 11.016], [8.086, 0.843, 7.946], [1.61, 7.769, 9.795], [3.244, 1.565, 8.516], [6.092, 9.52, 7.792], [8.568, 9.151, 15.767], [9.304, 9.105, 7.995], [6.905, 5.936, 5.988], [1.547, 9.244, 5.827], [5.449, 5.414, 8.239], [9.769, 4.477, 8.456], [0.288, 3.91, 7.356], [2.596, 6.413, 5.95], [6.584, 0.26, 12.289], [10.462, 9.365, 5.548], [7.81, 9.733, 10.095], [6.982, 0.121, 6.962], [10.382, 10.43, 17.398], [4.364, 4.281, 10.614], [2.14, 1.703, 5.838], [9.117, 4.278, 11.507], [6.228, 6.829, 12.302], [4.805, 9.402, 8.763], [7.857, 9.764, 5.894], [9.044, 3.207, 9.102], [2.404, 7.882, 12.431], [8.753, 5.523, 7.766], [1.642, 5.239, 5.352], [2.065, 2.247, 11.391], [5.622, 3.816, 6.087], [9.032, 7.354, 5.931], [8.516, 5.862, 6.202], [7.847, 1.269, 12.433], [4.952, 2.414, 6.436], [10.44, 0.032, 11.412], [9.152, 8.893, 6.359], [4.192, 6.049, 5.93], [2.104, 0.169, 5.286], [2.278, 7.878, 5.245], [9.487, 4.816, 5.34], [2.627, 1.948, 9.912], [0.193, 8.946, 11.598], [5.515, 5.344, 6.603], [2.284, 7.912, 8.327], [5.253, 9.525, 10.312], [2.138, 6.531, 7.505], [2.01, 1.713, 7.474], [8.834, 10.306, 8.994], [1.197, 7.693, 11.378], [0.133, 4.827, 11.167], [8.176, 3.462, 10.435], [3.814, 0.082, 8.354], [1.738, 9.137, 7.43], [0.117, 5.223, 9.592], [9.206, 0.375, 12.386], [5.73, 6.448, 10.771], [1.216, 0.939, 11.838], [6.623, 9.568, 11.186], [0.465, 4.179, 5.765], [3.65, 2.209, 5.488], [3.199, 4.854, 13.005], [7.27, 10.109, 24.71], [2.022, 3.098, 24.728], [7.408, 8.351, 20.604], [2.023, 10.103, 24.716], [4.466, 6.595, 24.777], [2.259, 8.273, 20.6], [5.895, 3.098, 23.236], [9.71, 3.102, 24.774], [7.27, 3.106, 24.704], [0.65, 10.104, 23.244], [9.712, 6.605, 24.768], [0.825, 4.872, 19.245], [6.118, 6.485, 20.958], [3.733, 9.683, 17.357], [0.989, 10.186, 21.142], [2.315, 1.383, 20.626], [7.569, 4.884, 20.701], [2.022, 6.605, 24.726], [4.466, 3.093, 24.772], [0.652, 3.104, 23.253], [2.268, 4.814, 20.666], [0.684, 8.505, 19.248], [10.035, 4.853, 22.958], [7.236, 8.009, 17.201], [2.058, 8.351, 22.764], [8.716, 3.174, 20.745], [8.945, 1.36, 19.082], [6.156, 10.162, 20.995], [7.307, 8.352, 22.759], [10.116, 6.647, 19.428], [10.033, 8.354, 22.952], [3.718, 1.519, 19.052], [2.062, 4.856, 22.771], [8.565, 8.353, 24.341], [3.314, 1.346, 24.349], [7.574, 1.357, 20.619], [0.945, 1.493, 19.162], [7.308, 4.861, 22.755], [4.989, 10.323, 19.036], [4.465, 10.096, 24.774], [8.672, 6.716, 20.941], [9.711, 10.103, 24.767], [8.561, 1.353, 24.338], [7.305, 1.354, 22.752], [5.884, 8.35, 19.152], [3.449, 6.625, 20.852], [10.034, 1.356, 22.954], [4.779, 1.346, 22.953], [8.524, 8.147, 18.781], [3.429, 3.09, 21.064], [4.784, 4.849, 22.962], [3.314, 8.345, 24.35], [6.215, 3.11, 21.17], [4.838, 6.414, 19.258], [8.562, 4.853, 24.341], [10.11, 3.168, 19.22], [5.896, 10.099, 23.242], [0.92, 3.108, 21.092], [0.891, 6.616, 21.084], [4.6, 0.114, 14.768], [2.058, 1.358, 22.764], [4.782, 8.347, 22.959], [8.755, 5.106, 19.059], [7.272, 6.604, 24.72], [9.588, 3.816, 17.184], [0.653, 6.604, 23.25], [5.901, 6.599, 23.247], [3.317, 4.846, 24.354], [7.464, 4.814, 17.299], [6.215, 1.507, 19.116], [0.316, 6.68, 17.365], [3.087, 7.375, 18.522], [8.386, 6.398, 16.49], [1.769, 6.082, 15.303], [0.934, 8.776, 15.512], [8.674, 9.987, 20.768], [6.277, 4.486, 19.05], [6.914, 8.27, 12.06], [5.004, 7.0, 13.334], [4.879, 3.06, 19.616], [3.422, 9.885, 20.333], [3.726, 4.684, 19.11], [3.135, 6.634, 13.748], [4.792, 9.4, 15.874], [6.041, 6.42, 17.512], [2.084, 7.467, 16.805], [7.903, 2.24, 13.686], [7.466, 4.168, 13.839], [10.23, 5.335, 15.92], [10.265, 0.717, 14.792], [3.512, 8.012, 15.446], [6.801, 4.028, 15.715], [5.693, 3.757, 12.887], [6.129, 9.905, 17.19], [10.126, 9.904, 15.794], [6.07, 8.286, 15.397], [7.38, 5.923, 12.956], [10.222, 10.309, 19.499], [9.469, 4.666, 14.296]]}, "structure_after_r2SCAN": {"cell_angstrom": [10.5, 10.5, 30.0], "elements": "Si O O Si O O O O O O O O O O Si O O O O Si O Si O Si O O O Si O O Si O Si Si O O O O O Si O O Si Si Si Si Si O O O O O O Si Si O O O Si Si Si Si O O O O O O Si Si O O O O Hf O O Hf Hf O O Hf O O O O O Hf Hf O O Hf Hf O O Hf O O O O O Hf O O O Hf Hf Hf O O Hf O O O Hf O O O O O O O O Hf O Hf Hf Hf Hf O O O O O O O O Hf Hf Hf Hf O O O O O O O O O O Sn O O Sn Tc O Sn O Sn Sn O O O O O Tc O O Sn O", "tags": "100111110011010010000000101011011001100100010100000110010011110011111001221221222221111112221121211121212221121212221122112211212111221212221111111111111111111111111111111", "positions_angstrom": [[5.546, 5.155, 9.852], [6.033, 1.217, 6.26], [3.886, 8.082, 8.576], [4.306, 3.87, 12.211], [1.181, 3.615, 11.448], [0.566, 6.284, 11.83], [10.119, 0.387, 9.815], [6.967, 4.439, 10.046], [4.447, 2.524, 7.986], [1.002, 2.716, 5.223], [3.416, 2.49, 12.3], [7.708, 2.108, 11.015], [8.086, 0.843, 7.946], [1.549, 7.783, 9.758], [3.244, 1.565, 8.516], [6.092, 9.52, 7.792], [8.811, 9.808, 15.168], [9.304, 9.105, 7.995], [6.905, 5.936, 5.988], [1.547, 9.244, 5.827], [5.449, 5.414, 8.239], [9.769, 4.477, 8.456], [0.288, 3.91, 7.356], [2.596, 6.413, 5.95], [6.607, 0.292, 12.296], [10.462, 9.365, 5.548], [7.836, 9.786, 10.102], [6.982, 0.121, 6.962], [10.32, 11.172, 16.992], [4.401, 4.255, 10.589], [2.14, 1.703, 5.838], [9.155, 4.23, 11.528], [6.266, 6.873, 12.239], [4.805, 9.402, 8.763], [7.857, 9.764, 5.894], [9.018, 3.213, 9.093], [2.491, 7.96, 12.27], [8.753, 5.523, 7.766], [1.642, 5.239, 5.352], [2.099, 2.271, 11.392], [5.622, 3.816, 6.087], [9.032, 7.354, 5.931], [8.516, 5.862, 6.202], [7.858, 1.312, 12.415], [4.952, 2.414, 6.436], [10.464, 0.067, 11.379], [9.152, 8.893, 6.359], [4.192, 6.049, 5.93], [2.104, 0.169, 5.286], [2.278, 7.878, 5.245], [9.487, 4.816, 5.34], [2.651, 1.964, 9.921], [0.204, 8.982, 11.624], [5.515, 5.344, 6.603], [2.284, 7.912, 8.327], [5.259, 9.56, 10.313], [2.138, 6.531, 7.505], [2.01, 1.713, 7.474], [8.851, 10.318, 8.974], [1.19, 7.729, 11.33], [0.157, 4.836, 11.191], [8.173, 3.498, 10.424], [3.814, 0.082, 8.354], [1.738, 9.137, 7.43], [0.103, 5.208, 9.617], [9.235, 0.439, 12.361], [5.61, 6.496, 10.778], [1.243, 0.959, 11.83], [6.635, 9.622, 11.163], [0.465, 4.179, 5.765], [3.65, 2.209, 5.488], [3.287, 4.9, 12.977], [7.285, 10.873, 24.309], [2.037, 3.862, 24.326], [7.364, 9.089, 20.192], [2.037, 10.866, 24.314], [4.48, 7.359, 24.375], [2.26, 9.025, 20.189], [5.909, 3.862, 22.835], [9.724, 3.866, 24.372], [7.284, 3.869, 24.302], [0.664, 10.867, 22.843], [9.726, 7.369, 24.366], [0.821, 5.651, 18.867], [6.132, 7.186, 20.583], [3.818, 10.486, 16.967], [0.981, 10.929, 20.74], [2.344, 2.122, 20.228], [7.572, 5.638, 20.31], [2.037, 7.369, 24.325], [4.48, 3.857, 24.37], [0.666, 3.868, 22.852], [2.285, 5.586, 20.264], [0.644, 9.253, 18.824], [10.049, 5.617, 22.557], [7.455, 8.674, 16.525], [2.073, 9.114, 22.363], [8.716, 3.937, 20.355], [8.974, 2.108, 18.729], [6.175, 10.974, 20.612], [7.321, 9.116, 22.358], [10.096, 7.397, 19.035], [10.048, 9.118, 22.551], [3.735, 2.265, 18.665], [2.076, 5.619, 22.37], [8.579, 9.117, 23.94], [3.329, 2.109, 23.948], [7.569, 2.11, 20.222], [0.973, 2.216, 18.76], [7.323, 5.624, 22.354], [5.017, 11.053, 18.67], [4.48, 10.859, 24.373], [8.676, 7.482, 20.538], [9.726, 10.867, 24.366], [8.576, 2.117, 23.937], [7.32, 2.118, 22.351], [5.634, 9.097, 19.042], [3.463, 7.386, 20.461], [10.048, 2.12, 22.553], [4.793, 2.11, 22.551], [8.41, 8.84, 18.311], [3.436, 3.853, 20.655], [4.798, 5.613, 22.56], [3.329, 9.109, 23.948], [6.212, 3.867, 20.757], [4.869, 7.183, 18.885], [8.576, 5.617, 23.94], [10.147, 3.891, 18.88], [5.91, 10.863, 22.84], [0.934, 3.863, 20.683], [0.901, 7.395, 20.678], [4.474, 0.638, 14.412], [2.073, 2.122, 22.363], [4.796, 9.111, 22.557], [8.728, 5.884, 18.645], [7.286, 7.368, 24.319], [9.635, 4.46, 16.914], [0.667, 7.368, 22.848], [5.915, 7.363, 22.845], [3.332, 5.61, 23.953], [7.466, 5.527, 16.954], [6.233, 2.258, 18.697], [0.235, 7.357, 16.919], [3.033, 8.128, 18.15], [8.422, 6.96, 15.892], [1.84, 6.496, 15.074], [1.186, 9.518, 15.252], [8.653, 10.7, 20.322], [6.245, 5.27, 18.66], [6.936, 8.31, 12.01], [5.153, 7.02, 13.423], [4.876, 3.814, 19.199], [3.394, 10.673, 19.947], [3.714, 5.446, 18.699], [3.248, 6.73, 13.551], [4.763, 9.951, 15.521], [6.164, 7.254, 17.141], [2.057, 8.008, 16.446], [7.945, 2.286, 13.681], [7.583, 4.239, 13.692], [10.249, 5.838, 15.56], [10.581, 1.444, 14.413], [3.643, 8.454, 15.243], [6.889, 4.413, 15.551], [5.754, 3.774, 12.859], [6.182, 10.385, 16.864], [10.33, 10.626, 15.38], [6.156, 9.084, 14.873], [7.458, 5.953, 12.765], [10.229, 11.059, 19.114], [9.597, 4.823, 14.078]]}, "run_times": ["melt and quench of 2 cells with the learned potential PET-MAD, 64 runs (171 atoms): 4,347 to 7,940 s each on 4 vCPUs (AMD EPYC).", "r²SCAN relaxation, 126 runs (171 atoms): 133 to 1,594 s each on 16 vCPUs (AMD EPYC, Intel Xeon).", "HSE06 single point, 4 runs (171 atoms): 742 to 1,314 s each on 16 vCPUs (AMD EPYC)."]}